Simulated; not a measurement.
{"formula": "Sr2Rh3CuBi4", "space_group": "P-4m2", "property": "electric field gradients and quadrupole couplings", "method": {"name": "r²SCAN+rVV10", "program": "dft", "known_error": "In our tests on 74 crystals, 83 quadrupole couplings of various elements lay typically 10% from the measured ones, and within 25% four times in five, though small ones can be far off."}, "notes": ["The gradients are for atoms at rest. Vzz is the tensor's principal value of largest size. A coupling is the size of eQVzz/h, for the isotope's tabulated quadrupole moment Q (Stone, IAEA, INDC(NDS)-0833, 2021, and for Bi arXiv:2503.19488). A site's number counts its element's sites in the structure's order. The gradients are calculated with harder PAW data than usual, which can change the gradients at elements other than Bi by about a tenth.", "Spin–orbit coupling is left out, which can move the gradients at and beside Bi. In our tests it moved some heavy elements' by next to nothing, and Bi's in Bi₂Se₃ by over half."], "caution": "Some of these results are doubtful; see the notes after them.", "values": {"sites": {"Sr": {"Vzz_1e21_V_per_m2": -1.26, "asymmetry": 0.64, "isotope": "87Sr", "quadrupole_coupling_size_MHz": 9.32, "highest_NQR_line_MHz": 1.5}, "Rh1": {"Vzz_1e21_V_per_m2": 1.76, "asymmetry": 0.0}, "Rh2": {"Vzz_1e21_V_per_m2": -1.93, "asymmetry": 0.34}, "Cu": {"Vzz_1e21_V_per_m2": 0.51, "asymmetry": 0.0, "isotope": "63Cu", "quadrupole_coupling_size_MHz": 2.69, "highest_NQR_line_MHz": 1.34}, "Bi1": {"Vzz_1e21_V_per_m2": -30.6, "asymmetry": 0.0, "Vzz_axis": "along c", "isotope": "209Bi", "quadrupole_coupling_size_MHz": 312, "highest_NQR_line_MHz": 52.0}, "Bi2": {"Vzz_1e21_V_per_m2": -31.4, "asymmetry": 0.0, "Vzz_axis": "along c", "isotope": "209Bi", "quadrupole_coupling_size_MHz": 321, "highest_NQR_line_MHz": 53.5}, "Bi3": {"Vzz_1e21_V_per_m2": -5.49, "asymmetry": 0.69, "Vzz_axis": "at right angles to c", "isotope": "209Bi", "quadrupole_coupling_size_MHz": 56.0, "highest_NQR_line_MHz": 8.96}}}, "structure": {"cell": {"a": 4.754, "c": 10.585}, "sites": [["Sr", "2g", 0, 0.5, 0.2424], ["Rh", "1a", 0, 0, 0], ["Rh", "2g", 0, 0.5, 0.6239], ["Cu", "1b", 0.5, 0.5, 0], ["Bi", "1c", 0.5, 0.5, 0.5], ["Bi", "1d", 0, 0, 0.5], ["Bi", "2g", 0, 0.5, 0.8757]], "relaxed_in": "r²SCAN+rVV10", "starting_structure": "a calculated one from the Alexandria database"}, "ground_state": {"method": "r²SCAN+rVV10", "program": "dft", "energy_above_hull_meV_per_atom": 78, "magnetic_order": "none"}, "notes_on_the_results": {"notes": ["By Löwdin's projections, Bi1's p orbital along the axis of Vzz holds 1.21 electrons, and the two across it 1.01 each on average; Bi2's p orbital along the axis of Vzz holds 1.21 electrons, and the two across it 1.01 each on average; Bi3's p orbital along the axis of Vzz holds 1.15 electrons, and the two across it 1.19 each on average. These counts move charge from anions to cations, so they compare only between sites with like neighbours, and to about 0.03 electron. In our tests such counts followed large changes of a gradient, but not always those of about 10%.", "At Sr, Rh1, Rh2 and Cu, a coarser mesh of k-points may change the gradient by up to a quarter, or by 0.04 × 10²¹ V/m² where it is small."]}, "run_times": {"this_property": ["r²SCAN+rVV10 single point with electric field gradients, 2 runs (10 atoms, 800 eV cutoff): 54 s (768 k-points) and 58 s (1,620 k-points) on 16 vCPUs (AMD EPYC).", "r²SCAN+rVV10 single point (10 atoms, 384 k-points): 63 s on 4 vCPUs (AMD EPYC).", "Together these used 34 vCPU-minutes."]}}